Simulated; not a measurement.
{"formula": "Gd2Ni12P7", "space_group": "P-6", "property": "electric field gradients and quadrupole couplings", "method": {"name": "r²SCAN", "program": "our DFT code", "known_error": "In our tests on 74 crystals, none a known magnet or with a U, 83 quadrupole couplings lay typically 10% from the measured ones, but small ones can be far off, and in four salts with nearly degenerate d orbitals Fe's Mössbauer splittings were mostly 1.6 to 3 times too large."}, "notes": ["The gradients are for atoms at rest. Vzz is the tensor's principal value of largest size. A coupling is the size of eQVzz/h, for the isotope's tabulated quadrupole moment Q (Stone, IAEA, INDC(NDS)-0833, 2021). A site's number counts its element's sites in the structure's order.", "Spin–orbit coupling is left out, which can move the gradients at and beside Gd. In our tests it moved some heavy elements' by next to nothing, and Bi's in Bi₂Se₃ by over half.", "The gradient at Ni1, Ni2, Ni3 and Ni4 is less sure than the known error says. In our repeats of gradients over 0.3 × 10²¹ V/m² that passed our other checks, our DFT code's and VASP's sizes differed by over a quarter at 17 of 48 sites of Ni and 12 of 44 of Ir, against 4% of all others.", "The gradient at Gd1 and Gd2 is less sure than the known error says: in our tests on three metals, Gd's was 0.4 to 1.6 times the measured one.", "The gradients are those of the magnetic state, whose order, uneven filling of the orbitals or slight distortion can give a site a gradient or an asymmetry that the structure's symmetry forbids. Where it makes a site's atoms differ, the largest is given. An NQR line leaves out the hyperfine field of that order, which would split it.", "The remaining notes are on the crystal's structure and ground state.", "r²SCAN can choose the wrong magnetic order in a metal."], "caution": "Some of these results are doubtful; see the notes after them.", "values": {"sites": {"Gd1": {"Vzz_1e21_V_per_m2": -1.85, "asymmetry": 0.0, "Vzz_axis": "along c", "isotope": "155Gd", "quadrupole_coupling_size_MHz": 56.9, "highest_NQR_line_MHz": 28.5}, "Gd2": {"Vzz_1e21_V_per_m2": -3.3, "asymmetry": 0.0, "Vzz_axis": "along c", "isotope": "155Gd", "quadrupole_coupling_size_MHz": 101, "highest_NQR_line_MHz": 50.6}, "Ni1": {"Vzz_1e21_V_per_m2": 2.65, "asymmetry": 0.25, "isotope": "61Ni", "quadrupole_coupling_size_MHz": 10.4, "highest_NQR_line_MHz": 5.24}, "Ni2": {"Vzz_1e21_V_per_m2": 1.53, "asymmetry": 0.49, "isotope": "61Ni", "quadrupole_coupling_size_MHz": 6.0, "highest_NQR_line_MHz": 3.12}, "Ni3": {"Vzz_1e21_V_per_m2": 2.12, "asymmetry": 0.59, "isotope": "61Ni", "quadrupole_coupling_size_MHz": 8.29, "highest_NQR_line_MHz": 4.38}, "Ni4": {"Vzz_1e21_V_per_m2": 1.0, "asymmetry": 0.42, "isotope": "61Ni", "quadrupole_coupling_size_MHz": 3.91, "highest_NQR_line_MHz": 2.01}, "P1": {"Vzz_1e21_V_per_m2": 3.91, "asymmetry": 0.0}, "P2": {"Vzz_1e21_V_per_m2": -2.37, "asymmetry": 0.86}, "P3": {"Vzz_1e21_V_per_m2": 1.66, "asymmetry": 0.04}}}, "structure": {"cell": {"a": 8.992, "c": 3.686}, "sites": [["Gd", "1a", 0, 0, 0], ["Gd", "1d", "1/3", "2/3", 0.5], ["Ni", "3j", 0.099, 0.394, 0], ["Ni", "3j", 0.3935, 0.2108, 0], ["Ni", "3k", 0.0469, 0.7626, 0.5], ["Ni", "3k", 0.5476, 0.1211, 0.5], ["P", "1e", "2/3", "1/3", 0], ["P", "3j", 0.0727, 0.6298, 0], ["P", "3k", 0.2647, 0.0381, 0.5]], "relaxed_in": "r²SCAN", "starting_structure": "a calculated one from the Open Quantum Materials Database"}, "ground_state": {"method": "r²SCAN", "program": "our DFT code", "energy_above_hull_meV_per_atom": 0, "magnetic_order": "ferrimagnetic", "kind_of_order_is_decided_in_this_method": false}, "notes_on_the_results": {"notes": ["At Ni1, Ni2, Ni3, Ni4, P1, P2 and P3, a coarser mesh of k-points may change the gradient by up to a quarter, or by 0.04 × 10²¹ V/m² where it is small.", "Where the asymmetry is near 1, Vzz's sign and axis say little.", "The remaining notes are on the crystal's structure and ground state.", "Its opposed Gd moments are equal, as in an antiferromagnet, and it counts as ferrimagnetic only because no symmetry relates their sites."]}, "run_times": {"this_property": ["Our DFT code, r²SCAN single point with electric field gradients, with its SCF unconverged, 2 runs (21 atoms, spin-polarised): 7.6 min (504 k-points) and 8.7 min (833 k-points) on 16 vCPUs (AMD EPYC).", "Our DFT code, r²SCAN single point with electric field gradients, 2 runs (21 atoms, spin-polarised): 3.5 min (504 k-points) and 4.5 min (833 k-points) on 16 vCPUs (AMD EPYC).", "Together these used 6.5 vCPU-hours."]}}